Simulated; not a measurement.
{"formula": "IrV2S4", "space_group": "C2/m", "property": "magnetocrystalline anisotropy and orbital moments", "method": {"name": "r²SCAN with spin–orbit coupling, in the projected form, by second variation, summed by tetrahedra", "program": "dft", "known_error": "On 20 ferromagnetic metals in our tests, given their measured structures and orders, it had the measured easy direction for 16 and the anisotropy constant within a factor of two for 10, but another order can reverse its sign. r²SCAN has no unique form for spins that can tilt. On 60 random magnets with small cells, in the DFT code but with smearing, older PAW data and coarser k-meshes, the spin–orbit part in its multicollinear form, which we trust less, differed from the projected form's by a median of 21%, and had the other sign for 6. In the projected form, second variation came within 10% of self-consistent runs for 56 of the 58 of those that had both."}, "notes": ["In the calculated order, spins are opposed in half of the V–V pairs at 3.03 Å and in all at 3.47 Å. The real crystal's pattern can be another.", "With so heavy an element, second variation can be a third off a self-consistent result.", "The anisotropy is for 0 K, and includes the dipolar energy. We haven't tested the orbital moments against measurements.", "The remaining notes are on the crystal's structure and ground state.", "Without a U, r²SCAN can turn an insulating sulfide or selenide with moments into a metal, as r²SCAN did GaV₄S₈ in our tests, though most such metals had no gap in HSE06 either.", "r²SCAN can give a metal moments that are too large, or that the real one lacks, and can choose the wrong order."], "caution": "The crystal's structure or ground state is in some doubt; see the notes after the results.", "values": {"anisotropy_constant_MJ_per_m3": 1.58, "anisotropy_energy_meV_per_magnetic_atom": 0.56, "easy_axis": "[−0.03 1 0.51]", "hard_axis": "[0.10 1 −0.53]", "direction_is_clear_of_the_k_point_error": true, "orbital_moments_μB": {"spins along [−0.03 1 0.51]": {"Ir": -0.022, "V": 0.005}, "spins along [0.79 −0.27 1]": {"Ir": -0.016, "V": -0.003}}}, "structure": {"cell": {"a": 12.207, "b": 3.466, "c": 5.962, "beta": 115.46}, "sites": [["Ir", "2a", 0, 0, 0], ["V", "4i", 0.2682, 0, 0.3107], ["S", "4i", 0.1108, 0, 0.4391], ["S", "4i", 0.3679, 0, 0.0219]], "relaxed_in": "r²SCAN", "starting_structure": "a calculated one from the Alexandria database"}, "ground_state": {"method": "r²SCAN", "program": "dft", "energy_above_hull_meV_per_atom": 79, "magnetic_order": "antiferromagnetic"}, "notes_on_the_results": {"notes": ["Spin–orbit coupling is added to the collinear state by second variation. In r²SCAN the spin moments within atomic spheres are Ir ±0.03, V ±1.73 μB.", "The easiest direction is [−0.03 1 0.51]. Spins along [0.79 −0.27 1] cost 0.56 meV per magnetic atom more, and along [0.10 1 −0.53], the hardest, 1.17. The barrier between the first two is K = 1.58 MJ/m³, to within about 0.05 from the k-points and how they are summed. The order has less symmetry than the crystal, and this is for the domain whose spins are reversed by the shortest step along [110] and kept by that along [1 −1 0].", "In meV per magnetic atom, the energy along [0.79 −0.27 1] less that along [−0.03 1 0.51] is made of +0.54 from spin–orbit coupling in second variation with smearing, +0.04 from removing the smearing and −0.01 from the dipolar fields between the atoms (without a sample's shape). Half the change in each element's spin–orbit energy is Ir +0.47, V +0.00, S −0.01. That splits what two elements cause together equally between them, and would add up to the first part if second order were exact.", "Orbital moments are means over a site's atoms, projected on orthogonalised (Löwdin) atomic orbitals, in second variation, and positive where parallel to the atom's spin.", "The dipolar part is summed over the spin density of the run without spin–orbit coupling. It leaves out each atom's field on itself, taking an atom to be all the points that lie nearest to it.", "In its projected form, r²SCAN sees the spin density only along the direction that is being tested, so a tilt of the spins away from that direction has no exchange field.", "The finest k-mesh has 1,536 points. The directions' energies are summed on it by tetrahedra, which have no smearing but converge more slowly with the k-mesh. The density, the spin and orbital moments and the elements' shares have a Gaussian smearing of 0.1 eV. The PAW data and the cutoff, of 627 eV, are the defaults of the DFT code.", "The remaining notes are on the crystal's structure and ground state.", "In its magnetic order, a distortion shifts atoms by up to 0.02 Å, which is averaged out in the structure that is given."]}, "run_times": {"this_property": ["r²SCAN single point (14 atoms, 192 k-points, spin-polarised): 74 s on 8 vCPUs (Intel Xeon).", "NumPy and SciPy, dipolar sum over the spin density: 6 s on 8 vCPUs (Intel Xeon).", "r²SCAN single point with force-theorem magnetic anisotropy, continued from the converged state (14 atoms, 192 k-points, 1,536-point k-mesh for the non-self-consistent bands, spin-polarised): 10 min on 8 vCPUs (Intel Xeon).", "Together these used 93 vCPU-minutes."]}}